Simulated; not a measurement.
{"formula": "CH4FMgNa3O7P2", "space_group": "P2_1/m", "property": "Bader charges", "method": {"name": "r²SCAN+rVV10, with Bader's analysis of the density", "program": "our DFT code", "known_error": "In our tests on over 100 crystals, our DFT code's and VASP's mean charges of an element differed by 0.01 e in the median, and by about 0.3 e at most, in perchlorates, where our DFT code's match a calculation with all the electrons."}, "notes": ["Sites are numbered by element in the order of the structure's list, and are given only where an element's atoms differ by 0.05 e or more.", "A Bader charge is not an oxidation state: in a salt it's usually smaller, and in an alloy it also counts how the atoms share the space.", "Our own script averages the atoms' charges, and gives any maximum of the density on a bond between two like atoms of a non-metal or metalloid to those atoms.", "The remaining notes are on the crystal's structure and ground state.", "The gap in r²SCAN+rVV10 is typically 20 to 30% too narrow, by our tests."], "values": {"mean_charges_e": {"Na": 0.89, "Mg": 1.78, "H": 0.33, "C": -1.31, "P": 3.68, "O": -1.56, "F": -0.9}, "charges_of_unlike_sites_e": {"H1": 0.63, "H2": 0.04, "O1": -1.32, "O2": -1.6, "O3": -1.6, "O4": -1.6, "O5": -1.62}, "mean_basin_volumes_Å3": {"Na": 8.7, "Mg": 4.5, "H": 3.9, "C": 12.3, "P": 3.3, "O": 16.9, "F": 14.7}}, "structure": {"cell": {"a": 7.908, "b": 7.092, "c": 8.043, "beta": 118.43}, "sites": [["Na", "2e", 0.3861, 0.25, 0.2584], ["Na", "4f", 0.2017, 0.012, 0.48], ["Mg", "2a", 0, 0, 0], ["H", "4f", 0.1179, 0.1415, 0.7262], ["H", "4f", 0.4789, 0.1264, 0.9246], ["C", "2e", 0.5674, 0.25, 0.9382], ["P", "2e", 0.6224, 0.25, 0.7438], ["P", "2e", 0.774, 0.25, 0.1728], ["O", "2e", 0.0965, 0.25, 0.6419], ["O", "2e", 0.4344, 0.25, 0.5595], ["O", "2e", 0.6935, 0.25, 0.3114], ["O", "4f", 0.1055, 0.5735, 0.8091], ["O", "4f", 0.2602, 0.5702, 0.2328], ["F", "2e", 0.1025, 0.25, 0.013]], "relaxed_in": "r²SCAN+rVV10", "starting_structure": "a measured one from the Crystallography Open Database"}, "ground_state": {"method": "r²SCAN+rVV10", "program": "our DFT code", "energy_above_hull_meV_per_atom": 49, "magnetic_order": "none"}, "run_times": {"this_property": ["Our DFT code, r²SCAN+rVV10 single point with Bader charges (38 atoms, 96 k-points): 29 s on 16 vCPUs (AMD EPYC)."]}}